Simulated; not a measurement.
{"formula": "Li2Pb(OH)6", "space_group": "P2_1/c", "property": "electric field gradients and quadrupole couplings", "method": {"name": "r²SCAN", "program": "dft", "known_error": "In our tests on 74 crystals, 83 quadrupole couplings of various elements lay typically 10% from the measured ones, and within 25% four times in five, though small ones can be far off."}, "notes": ["The gradients are for atoms at rest. Vzz is the tensor's principal value of largest size. A coupling is the size of eQVzz/h, for the isotope's tabulated quadrupole moment Q (Stone, IAEA, INDC(NDS)-0833, 2021). A site's number counts its element's sites in the structure's order.", "Spin–orbit coupling is left out, which can move the gradients at and beside Pb. In our tests it moved some heavy elements' by next to nothing, and Bi's in Bi₂Se₃ by over half.", "We haven't compared a gradient at Pb with measurement, so the known error doesn't cover it.", "Our tests had no ²H. Where water or a CH₃, NH₃ or NH₄ group turns, a measured coupling is an average, and can be far smaller.", "The remaining notes are on the crystal's structure and ground state.", "The gap in r²SCAN is typically 20 to 30% too narrow, by our tests."], "caution": "Some of these results are doubtful; see the notes after them.", "values": {"sites": {"Li": {"Vzz_1e21_V_per_m2": 0.112, "asymmetry": 0.63, "Vzz_axis": "at 72° to its shortest bond (to O)", "isotope": "7Li", "quadrupole_coupling_size_MHz": 0.108, "highest_NQR_line_MHz": 0.058}, "Pb": {"Vzz_1e21_V_per_m2": 9.37, "asymmetry": 0.4}, "O1": {"Vzz_1e21_V_per_m2": -10.8, "asymmetry": 0.93, "isotope": "17O", "quadrupole_coupling_size_MHz": 6.66, "highest_NQR_line_MHz": 1.78}, "O2": {"Vzz_1e21_V_per_m2": 9.37, "asymmetry": 0.98, "isotope": "17O", "quadrupole_coupling_size_MHz": 5.8, "highest_NQR_line_MHz": 1.54}, "O3": {"Vzz_1e21_V_per_m2": -10.4, "asymmetry": 0.89, "isotope": "17O", "quadrupole_coupling_size_MHz": 6.42, "highest_NQR_line_MHz": 1.73}, "H1": {"Vzz_1e21_V_per_m2": 3.86, "asymmetry": 0.07, "isotope": "2H", "quadrupole_coupling_size_MHz": 0.266, "highest_NQR_line_MHz": 0.204}, "H2": {"Vzz_1e21_V_per_m2": 3.5, "asymmetry": 0.04, "isotope": "2H", "quadrupole_coupling_size_MHz": 0.242, "highest_NQR_line_MHz": 0.184}, "H3": {"Vzz_1e21_V_per_m2": 3.47, "asymmetry": 0.07, "isotope": "2H", "quadrupole_coupling_size_MHz": 0.24, "highest_NQR_line_MHz": 0.184}}}, "structure": {"cell": {"a": 5.28, "b": 5.538, "c": 10.055, "beta": 114.27}, "sites": [["Li", "4e", 0.4425, 0.255, 0.3455], ["Pb", "2a", 0, 0, 0], ["O", "4e", 0.0924, 0.2468, 0.3621], ["O", "4e", 0.2522, 0.7257, 0.9523], ["O", "4e", 0.4047, 0.0831, 0.1721], ["H", "4e", 0.0568, 0.7509, 0.7355], ["H", "4e", 0.1676, 0.5647, 0.9297], ["H", "4e", 0.4948, 0.6758, 0.3741]], "relaxed_in": "r²SCAN", "starting_structure": "a guess, made by putting other elements into another crystal's structure, and relaxing or resizing it with learned potentials"}, "ground_state": {"method": "r²SCAN", "program": "dft", "energy_above_hull_meV_per_atom": 0, "magnetic_order": "none"}, "notes_on_the_results": {"notes": ["Where the asymmetry is near 1, Vzz's sign and axis say little."]}, "run_times": {"this_property": ["r²SCAN single point with electric field gradients (30 atoms, 168 k-points): 15 s on 16 vCPUs (Intel Xeon)."]}}